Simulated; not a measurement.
{"step": "AlHCl2* → AlCl2* + H*", "face": "RuAl(110)", "about": "Part of a network of reactions for the thermal atomic layer deposition of RuAl on itself. The slab was cut from the crystal at rev-vdW-DF2's lattice (a = 2.993 Å), and is 6.3 Å thick, with its lowest 50% of atoms held and Al and Ru outermost. In rev-vdW-DF2 its surface energy is 42% above that of the lowest face that was tried, (100), at chemical potentials midway between those of the film's equilibria with its two neighbouring solids. In rev-vdW-DF2's tests of this slab with Cl, CO and an adatom, a finer k-mesh than the energies' moved an energy of adsorption by up to 0.007 eV (0.4%), a wider cell (where the site was the same) by 0.01 eV (0.6%), and more held layers by 0.05 eV (2.7%), where the percentages are of those energies' mean size. The clean slab has no moment in rev-vdW-DF2, but r²SCAN+rVV10 has a magnetic state that is 1 meV an atom lower, which isn't used.", "method": "Plane-wave PAW DFT in our DFT code. rev-vdW-DF2 made the structures and vibrations, from starts that learned potentials proposed, and r²SCAN+rVV10, optB88-vdW and RPBE are single points on those structures. optB88-vdW is close kin to rev-vdW-DF2, so their agreement shows little, and RPBE has no dispersion, so it binds large fragments too weakly. A star marks what is adsorbed. Each fragment is alone in its cell on a clean face, where a film that grows is crowded and rough. Energies are electronic, with no zero-point energy unless they say so. The slab is Al32Ru32, with its lowest 32 atoms held, in a cell of 1.01 nm² by 22.5 Å, with a dipole correction. Its k-mesh is 2×2 shifted for structures and 3×3 for energies, which are extrapolated from a Gaussian smearing of 0.2 eV. Each energy had a search for lower electronic states. rev-vdW-DF2's also tested for a magnet, and the other methods have spin only where it found one. Wavenumbers are with the slab held still, so by the reduced mass the stretch of a bond to one of its atoms is too low, by up to about half where that atom is much the lighter. Reactants and products are each at their lowest found, and apart, from runs that aren't among those timed here. Free molecules and solids were relaxed in rev-vdW-DF2 too, in cells and meshes of their own, and each method has one cutoff for them and the slab. Atoms count as bonded within 1.22 times the sum of their covalent radii plus 0.1 Å, and hollows of different stacking aren't told apart.", "search": "The learned potential PET-MAD began 18 scans and 40 guesses with the bonds half made, and refined the lowest, which it also tried at 24 other places. Another learned potential climbed from 32 copies of the lowest tops. DFT tried 2 of the lowest paths, and a lower one may exist. Moves between sites and conformers are taken to be faster than the step. One calculator jumped between all these structures, which is the likely cause of any warning on its trajectory's energy.", "known_errors": ["Against 15 barriers of small molecules on Ru, Rh, Ir and NiAl, derived from measurements (three are those of functionals that match molecular beams, one of them RPBE), the mean absolute error was 0.41 eV (46% of the mean size) in rev-vdW-DF2, 0.50 (55%) in r²SCAN+rVV10, 0.35 (39%) in optB88-vdW and 0.16 (18%) in RPBE. On average rev-vdW-DF2 put the 7 from the gas 0.56 eV (77%) too low, the 5 splittings on the surface 0.29 eV (31%) too low and the 3 recombinations 0.28 eV (22%) too high. In rev-vdW-DF2, 29 differences between them of over 0.2 eV (0.87 on average) were 58% off, and 86% had the right sign. So rev-vdW-DF2 missed our pass mark (0.2 eV and 25%, with differences under 50% off and 85% right in sign). RPBE met it. Trends between faces are barely tested. No measured case had a halogen, a precursor or a large ligand, or was on Mo or a silicide.", "In all 26 whole reactions that were checked against tabulated enthalpies (of metal halides, carbonyls and RuO₄), all four methods put the way from the gaseous precursor to the film too far uphill, by a mean 1.6 to 1.9 eV a molecule (47% to 57% of the mean size). Their spread doesn't show this error, and how it's shared among the steps is unknown.", "A random 162 steps were searched again on PET-MAD alone, about three times as hard and from another seed. In rev-vdW-DF2 its top was over 0.1 eV lower (about 14% of a typical barrier) in 24, and that much higher in 11. Only 10 of the lower ones were converged saddles that lead to the products, and those were at most 0.5 eV lower.", "As a test of the program alone, VASP made r²SCAN+rVV10 single points on the same structures for 1099 steps of smaller fragments without spin. Its barriers differed from our DFT code's by a mean 0.004 eV (0.6% of their mean size), and by at most 0.03."], "outcome": "The top is a saddle that was converged on DFT's forces, with a negative curvature along its mode. DFT relaxations from its two sides gave the structures before and after it. Those could stop at 0.05 eV/Å, so either may be a shelf and no true minimum.", "top_above_the_reactants_eV": {"rev-vdW-DF2": 0.03, "r²SCAN+rVV10": 0.04, "optB88-vdW": 0.05, "RPBE": 0.03, "range": "0.02 eV, of values near zero (0.02 eV without RPBE)"}, "top_above_the_free_molecule_eV": {"rev-vdW-DF2": -2.89, "r²SCAN+rVV10": -3.26, "optB88-vdW": -2.78, "RPBE": -2.11, "range": "1.15 eV, 42% of their mean size (0.48 eV without RPBE)", "signs": "agree"}, "reaction_energy_eV": {"rev-vdW-DF2": 0.06, "r²SCAN+rVV10": 0.05, "optB88-vdW": 0.08, "RPBE": 0.07, "range": "0.03 eV, of values near zero (0.03 eV without RPBE)", "signs": "agree"}, "rates": {"about": "By transition-state theory, at kT/h over the highest in free energy of the top and the two sides, with no tunnelling, diffusion or count of equivalent paths. Where two fragments meet, a constant is per site, and is to be multiplied by both coverages. The adsorbate's atoms vibrate harmonically on a rigid slab, with imaginary modes and those under 50 cm⁻¹ raised to that, which understates the entropy of what is loosely bound.", "°C": [200, 300, 400], "forward": {"rev-vdW-DF2_zero_point_change_to_the_top_eV": -0.04, "rev-vdW-DF2_prefactor_over_the_top_at_300_°C_per_s": "1.3e+13", "log10_rate_constant_per_s": {"rev-vdW-DF2": [12.6, 12.7, 12.9], "r²SCAN+rVV10": [12.7, 12.8, 12.9], "optB88-vdW": [12.3, 12.5, 12.7], "RPBE": [12.5, 12.7, 12.8], "range": [0.4, 0.3, 0.2], "range_without_RPBE": [0.4, 0.3, 0.2]}}, "backward": "In every method its free energy only falls, so it's at the theory's ceiling of kT/h, about 1e13 per s.", "from_the_gas": {"about": "Of an ideal gas that is trapped at every collision, and then either leaves or takes this step, on 15 sites a nm².", "collisions_per_site_and_s_at_10_Pa": [8100.0, 7400.0, 6800.0], "log10_chance_per_collision": {"rev-vdW-DF2": [0.0, 0.0, 0.0], "r²SCAN+rVV10": [0.0, 0.0, 0.0], "optB88-vdW": [0.0, 0.0, 0.0], "RPBE": [0.0, 0.0, 0.0], "range": [0.0, 0.0, 0.0], "range_without_RPBE": [0.0, 0.0, 0.0]}}}, "in_rev-vdW-DF2": {"apart": {"AlHCl2*": "Al to 1 Al and 2 Ru; Cl to 1 Ru; H to 1 Ru", "AlCl2*": "Al to 2 Al and 2 Ru; Cl to 1 Ru", "H*": "H to 2 Ru"}, "along_the_path": {"before": {"eV_against_the_top_on_the_structures_mesh": -0.03, "parting_Al1–H4_Å": 1.93, "bonded": "Al to 1 Al and 2 Ru; Cl to 1 Ru; H to 1 Ru"}, "top": {"eV_against_the_top_on_the_structures_mesh": 0.0, "parting_Al1–H4_Å": 2.28, "bonded": "Al to 1 Al and 2 Ru; Cl to 1 Ru; H to 1 Ru"}, "after": {"eV_against_the_top_on_the_structures_mesh": -0.08, "parting_Al1–H4_Å": 2.84, "bonded": "Al to 2 Al and 2 Ru; Cl to 1 Ru; H to 2 Ru"}}, "at_the_top": {"bonds_to_the_slab_Å": {"Al1–Ru(s)": [2.4, 2.77], "Al1–Al(s)": [2.83], "Cl2–Ru(s)": [2.57], "H4–Ru(s)": [1.66]}, "own_bonds_Å": {"Al1–Cl2": 2.23, "Al1–Cl3": 2.12}, "bader_charge_e": 0.25, "bader_charges_e": {"Al1": 1.99, "Cl2": -0.72, "Cl3": -0.8, "H4": -0.22}, "work_function_eV": {"clean": 4.91, "with_it": 5.41}, "d_band_centre_of_the_bonded_atoms_when_clean_eV": -0.83, "largest_move_of_a_slab_atom_Å": 0.15, "wavenumbers_cm-1": "343i 33 42 70 104 168 172 224 231 392 516 1758", "structure_Å": "Al1 0.00 0.00 2.11; Cl2 -0.41 -2.14 2.61; Cl3 -0.64 1.10 3.81; H4 1.65 1.44 1.48; Al(s) -1.64 0.75 -0.06; Ru(s) 1.00 0.81 0.09; Ru(s) -0.83 -1.72 0.11"}}, "notes": ["No barrier was sought between the gas and its adsorbed state.", "In optB88-vdW, RPBE the top lies below the reactants or the products, so the barrier is only the rise to the higher of those."], "run_times": ["a search for a fragment's poses with the learned potential PET-MAD (68 atoms): 360 s on 16 vCPUs (AMD EPYC).", "a search for a step's saddles with the learned potential PET-MAD (68 atoms): 484 s on 16 vCPUs (AMD EPYC).", "rev-vdW-DF2 search for a saddle and its ends in our DFT code, with the learned potential PET-MAD choosing the steps, 2 runs (68 atoms): 203 to 256 s each on 16 vCPUs (Intel Xeon).", "rev-vdW-DF2 relaxation of a slab in our DFT code (64 atoms): 22 s on 16 vCPUs (AMD EPYC).", "rev-vdW-DF2 single point on a slab in our DFT code, with a search for lower electronic states, 3 runs (64 to 68 atoms): 40 to 566 s each on 16 vCPUs (Intel Xeon).", "r²SCAN+rVV10 single point on a slab in our DFT code, with a search for lower electronic states, 2 runs (64 to 68 atoms): 60 to 195 s each on 16 vCPUs (AMD EPYC, Intel Xeon).", "optB88-vdW single point on a slab in our DFT code, with a search for lower electronic states, 2 runs (64 to 68 atoms): 38 to 61 s each on 16 vCPUs (Intel Xeon).", "RPBE single point on a slab in our DFT code, with a search for lower electronic states, 2 runs (64 to 68 atoms): 20 to 22 s each on 16 vCPUs (AMD EPYC, Intel Xeon).", "searches for saddles and their ends with a learned potential, and not DFT (68 atoms): 11 s on one shared H100.", "rev-vdW-DF2 force constants of an adsorbate by finite differences in our DFT code (68 atoms): 245 s on 16 vCPUs (Intel Xeon)."]}